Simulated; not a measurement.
{"formula": "Sc2O2S", "space_group": "P6_3/mmc", "property": "refractive index and optical absorption", "method": {"name": "r²SCAN by independent particles, moved to HSE06's gap, without excitons, local fields, phonons or spin–orbit coupling", "program": "dft", "known_error": "In our tests on 54 crystals with direct gaps over 1.2 eV, it missed the refractive index measured below the gap by 3% on average, while Abbe numbers were about a quarter too high, and absorption near the edge was often only half the measured."}, "notes": ["The onsets share the error of HSE06's gap. In our tests on 150 semiconductors to which it gave 1 to 4 eV, HSE06 missed the measured gap by 0.3 eV on average, and was up to about 1 eV too narrow in ionic ones.", "The remaining notes are on the crystal's structure and ground state.", "The gap in r²SCAN is typically 20 to 30% too narrow, by our tests."], "caution": "Some of these results are doubtful; see the notes after them.", "values": {"refractive_index_at_long_wavelengths": 2.36, "electronic_permittivity": 5.55, "refractive_index_at_589_nm": 2.45, "refractive_index_at_589_nm_by_polarisation": {"across c": 2.44, "along c": 2.47}, "birefringence_at_long_wavelengths": 0.034, "birefringence_at_589_nm": 0.034, "abbe_number": 19, "onset_of_direct_absorption_at_1_per_μm_eV": 3.81, "onset_above_band_gap_eV": 0.63, "onset_of_direct_absorption_at_10_per_μm_eV": 4.11, "direct_absorption_at_589_nm_per_μm": 0, "efficiency_of_an_ideal_solar_cell_0.5_μm_thick_by_direct_absorption_percent": 0.2}, "structure": {"cell": {"a": 3.528, "c": 12.544}, "sites": [["Sc", "4f", "1/3", "2/3", 0.1066], ["O", "4f", "1/3", "2/3", 0.5652], ["S", "2b", 0, 0, 0.25]], "relaxed_in": "r²SCAN", "starting_structure": "a measured one from the Crystallography Open Database"}, "ground_state": {"method": "r²SCAN", "program": "dft", "energy_above_hull_meV_per_atom": 0, "magnetic_order": "none"}, "notes_on_the_results": {"notes": ["Every transition is moved up by 0.65 eV, which makes the least direct gap 3.78 eV, as in HSE06. The band gap in HSE06 is 3.19 eV, and without phonons nothing is absorbed between the two.", "The transition across r²SCAN's least direct gap, at Γ, is forbidden or nearly so: its Kane energy 2|p|²/m is under 0.01 eV. The first transition at that point whose mean Kane energy is 1 eV or more lies 0.06 eV higher.", "Some polarisation reaches 1 per μm at 3.81 eV, and at 4.28 eV all of them do, a spread of 0.48 eV. By axis, it is first reached at 3.81 eV across c and 4.28 eV along c.", "Up to 11 eV, the mean ε₂, smoothed, has peaks of 6.6 at 5.2 eV, 7.8 at 5.8 eV and 10 at 7.5 eV.", "Sunlight (AM1.5G) offers 1.1 mA/cm² above the band gap of 3.19 eV, of which a film 500 nm thick on a mirror, with no reflection at its front, absorbs 0.1. With only the radiative loss of a perfect absorber with that gap, a film's efficiency would be 0.2%. That counts only direct absorption. With so indirect a gap a real film also absorbs with a phonon's help, as silicon does, and could be far more efficient."]}, "run_times": {"this_property": ["HSE06 single point with band energies (10 atoms, 98 k-points, bands at 1 k-point): 14 s on 16 vCPUs (AMD EPYC).", "r²SCAN single point with independent-particle optics, 2 runs (10 atoms, 192 k-points): 4 s (1 k-point for the optics, 37 empty bands) and 98 s (50 empty bands) on 4 vCPUs (AMD EPYC).", "Together these used 11 vCPU-minutes."]}}